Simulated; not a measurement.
{"material": "amorphous Zn₀.₇Zr₀.₃O₁.₃ on GaN", "family": "amorphous insulators on GaN and silicon carbide", "design": {"channel": "GaN", "host": "Zn", "guest": "Zr", "share": 0.3, "nitrogen": 0}, "what": "one periodic stack of amorphous Zn₀.₇Zr₀.₃O₁.₃ and GaN(0001), with two interfaces", "formula": "Ga120Zn39Zr17H18N120O82", "method": "Quenched from the melt with the learned potential PET-MAD, and partly relaxed in r²SCAN with the channel's inner planes held. The barriers use this stack's line-up, HSE06 edges for the channel, and dielectric-dependent PBE0 edges for the vibrating glass. The channel is two mirrored halves, whose backs are capped with hydrogen and face each other across a gap.", "check_against_measurements": {"summary": "Barriers for holes were compared with 18 photoemission values from three groups, mostly of simple oxides on GaN. A change of insulator within one group's values was 0.63 eV off, against 1.03 eV for predicting no change, but among the metal oxides alone it was hardly better than predicting no change. Barriers for electrons failed the same check (1.6 eV off, no better than no change), and oxynitrides, the interface's own dipole and the other properties are unchecked.", "properties": {"barrier for holes": {"bar": "missed, with an error in a change of 0.63 eV, where 0.5 was allowed and predicting no change gives 1.03", "least_change_taken_as_resolved": "0.65 eV"}}, "failed": {"barrier for electrons": "an error in a change of 1.63 eV, against a bar of 0.50 and 1.60 for predicting no change"}}, "known_limit": "Against 12 measured cases on GaN and SiC, ten of this method's conduction edges were within about 0.8 eV, as often high as low. MgO's was about 3 eV too low, and that of an oxide of Al and Ti 1.5 eV too high. So a change in the barrier for electrons between insulators was no better than predicting none.", "caveats": ["By our own rule, a cell is partly crystallised if its cations' strongest Bragg peak is over half a perfect crystal's. Glassy ones have 0.15 to 0.4 of it, and some lie between.", "The hybrid's gaps of these glasses can miss those of real films by about 2 eV either way. Silica's is 9.9 eV against a measured 8.9 (Afanas'ev and Stesmans, 2000), and MgO's barriers on GaN are 2.3 eV for holes and 0.1 for electrons, against a measured 1.2 and 2.8 (Supardan and colleagues, 2019)."], "against_photoemission": "This very pair wasn't compared. In the check's ZnO on GaN, the barrier for holes is 0.71 eV below one group's measured value. This design may miss by another amount.", "quench_ps": 14.1, "partly_crystallised": false, "strongest_bragg_peak_of_the_cations": 0.314, "barriers_ev": {"electrons": 0.372, "holes": 0.675}, "r2scan_gap_at_one_k_point_ev": 2.342, "largest_force_left_ev_angstrom": 0.088, "structure_from_learned_potential": {"lattice_angstrom": [[9.567, 5.524, 0.0], [-9.567, 5.524, 0.0], [0.0, 0.0, 47.033]], "sites_fractional": [["Ga", 0.0027, 0.502, 0.5961], ["Ga", 0.1698, 0.8371, 0.5958], ["Ga", 0.0017, 0.0021, 0.5972], ["Ga", 0.1693, 0.3343, 0.597], ["Ga", 0.3339, 0.6696, 0.596], ["Ga", 0.3364, 0.1699, 0.5974], ["Ga", 0.5016, 0.5023, 0.5968], ["Ga", 0.668, 0.8341, 0.5948], ["Ga", 0.5017, 0.0042, 0.5962], ["Ga", 0.6682, 0.3372, 0.5973], ["Ga", 0.8364, 0.6673, 0.5941], ["Ga", 0.8356, 0.1684, 0.597], ["N", 0.1674, 0.6691, 0.5824], ["N", 0.3357, 0.0036, 0.5828], ["N", 0.1685, 0.1672, 0.5835], ["N", 0.3344, 0.5018, 0.5831], ["N", 0.5014, 0.8368, 0.5827], ["N", 0.5015, 0.3355, 0.5831], ["N", 0.6683, 0.6672, 0.5823], ["N", 0.8361, 0.0028, 0.5829], ["N", 0.67, 0.1706, 0.5835], ["N", 0.835, 0.4993, 0.5824], ["N", 0.0026, 0.8373, 0.5825], ["N", 0.002, 0.3342, 0.5834], ["Ga", 0.1667, 0.6669, 0.5412], ["Ga", 0.3337, 0.0008, 0.5414], ["Ga", 0.167, 0.1666, 0.5418], ["Ga", 0.3334, 0.5, 0.5416], ["Ga", 0.4998, 0.8338, 0.5413], ["Ga", 0.5002, 0.3335, 0.5417], ["Ga", 0.6664, 0.6662, 0.541], ["Ga", 0.8342, 0.0008, 0.5414], ["Ga", 0.6673, 0.1674, 0.5417], ["Ga", 0.8333, 0.4992, 0.5411], ["Ga", 0.0007, 0.8345, 0.5412], ["Ga", 0.0003, 0.3333, 0.5417], ["N", 0.0, 0.5, 0.5277], ["N", 0.1667, 0.8333, 0.5277], ["N", 0.0, 0.0, 0.5277], ["N", 0.1667, 0.3333, 0.5277], ["N", 0.3333, 0.6667, 0.5277], ["N", 0.3333, 0.1667, 0.5277], ["N", 0.5, 0.5, 0.5277], ["N", 0.6667, 0.8333, 0.5277], ["N", 0.5, 0.0, 0.5277], ["N", 0.6667, 0.3333, 0.5277], ["N", 0.8333, 0.6667, 0.5277], ["N", 0.8333, 0.1667, 0.5277], ["Ga", 0.0, 0.5, 0.4861], ["Ga", 0.1667, 0.8333, 0.4861], ["Ga", 0.0, 0.0, 0.4861], ["Ga", 0.1667, 0.3333, 0.4861], ["Ga", 0.3333, 0.6667, 0.4861], ["Ga", 0.3333, 0.1667, 0.4861], ["Ga", 0.5, 0.5, 0.4861], ["Ga", 0.6667, 0.8333, 0.4861], ["Ga", 0.5, 0.0, 0.4861], ["Ga", 0.6667, 0.3333, 0.4861], ["Ga", 0.8333, 0.6667, 0.4861], ["Ga", 0.8333, 0.1667, 0.4861], ["N", 0.1667, 0.6667, 0.4725], ["N", 0.3333, 1.0, 0.4725], ["N", 0.1667, 0.1667, 0.4725], ["N", 0.3333, 0.5, 0.4725], ["N", 0.5, 0.8333, 0.4725], ["N", 0.5, 0.3333, 0.4725], ["N", 0.6667, 0.6667, 0.4725], ["N", 0.8333, 1.0, 0.4725], ["N", 0.6667, 0.1667, 0.4725], ["N", 0.8333, 0.5, 0.4725], ["N", 0.0, 0.8333, 0.4725], ["N", 1.0, 0.3333, 0.4725], ["Ga", 0.1667, 0.6667, 0.4309], ["Ga", 0.3333, 1.0, 0.4309], ["Ga", 0.1667, 0.1667, 0.4309], ["Ga", 0.3333, 0.5, 0.4309], ["Ga", 0.5, 0.8333, 0.4309], ["Ga", 0.5, 0.3333, 0.4309], ["Ga", 0.6667, 0.6667, 0.4309], ["Ga", 0.8333, 1.0, 0.4309], ["Ga", 0.6667, 0.1667, 0.4309], ["Ga", 0.8333, 0.5, 0.4309], ["Ga", 0.0, 0.8333, 0.4309], ["Ga", 1.0, 0.3333, 0.4309], ["N", 0.0, 0.5, 0.4173], ["N", 0.1667, 0.8333, 0.4173], ["N", 0.0, 0.0, 0.4173], ["N", 0.1667, 0.3333, 0.4173], ["N", 0.3333, 0.6667, 0.4173], ["N", 0.3333, 0.1667, 0.4173], ["N", 0.5, 0.5, 0.4173], ["N", 0.6667, 0.8333, 0.4173], ["N", 0.5, 0.0, 0.4173], ["N", 0.6667, 0.3333, 0.4173], ["N", 0.8333, 0.6667, 0.4173], ["N", 0.8333, 0.1667, 0.4173], ["Ga", 0.0, 0.5, 0.3757], ["Ga", 0.1667, 0.8333, 0.3757], ["Ga", 0.0, 0.0, 0.3757], ["Ga", 0.1667, 0.3333, 0.3757], ["Ga", 0.3333, 0.6667, 0.3757], ["Ga", 0.3333, 0.1667, 0.3757], ["Ga", 0.5, 0.5, 0.3757], ["Ga", 0.6667, 0.8333, 0.3757], ["Ga", 0.5, 0.0, 0.3757], ["Ga", 0.6667, 0.3333, 0.3757], ["Ga", 0.8333, 0.6667, 0.3757], ["Ga", 0.8333, 0.1667, 0.3757], ["N", 0.1667, 0.6667, 0.3621], ["N", 0.3333, 1.0, 0.3621], ["N", 0.1667, 0.1667, 0.3621], ["N", 0.3333, 0.5, 0.3621], ["N", 0.5, 0.8333, 0.3621], ["N", 0.5, 0.3333, 0.3621], ["N", 0.6667, 0.6667, 0.3621], ["N", 0.8333, 1.0, 0.3621], ["N", 0.6667, 0.1667, 0.3621], ["N", 0.8333, 0.5, 0.3621], ["N", 0.0, 0.8333, 0.3621], ["N", 1.0, 0.3333, 0.3621], ["H", 0.3333, 1.0, 0.3404], ["H", 0.1667, 0.1667, 0.3404], ["H", 0.3333, 0.5, 0.3404], ["H", 0.5, 0.8333, 0.3404], ["H", 0.6667, 0.6667, 0.3404], ["H", 0.6667, 0.1667, 0.3404], ["H", 0.8333, 0.5, 0.3404], ["H", 0.0, 0.8333, 0.3404], ["H", 1.0, 0.3333, 0.3404], ["Ga", 0.9996, 0.4984, 0.9991], ["Ga", 0.1703, 0.8349, 0.0017], ["Ga", 0.0043, 0.0003, 0.9984], ["Ga", 0.1642, 0.3334, 0.0], ["Ga", 0.3337, 0.6666, 0.002], ["Ga", 0.3338, 0.1703, 0.998], ["Ga", 0.4988, 0.5019, 0.9998], ["Ga", 0.6675, 0.8342, 0.0069], ["Ga", 0.4978, 0.999, 0.9994], ["Ga", 0.6648, 0.3314, 0.0004], ["Ga", 0.8386, 0.6688, 0.9993], ["Ga", 0.8346, 0.1699, 0.9987], ["N", 0.1659, 0.6655, 0.0142], ["N", 0.3358, 0.0056, 0.0135], ["N", 0.1665, 0.1673, 0.0131], ["N", 0.3321, 0.499, 0.014], ["N", 0.5012, 0.8351, 0.0148], ["N", 0.4993, 0.3353, 0.0134], ["N", 0.6691, 0.6672, 0.0133], ["N", 0.837, 0.0015, 0.0124], ["N", 0.6654, 0.1643, 0.0133], ["N", 0.8321, 0.4993, 0.0133], ["N", 0.0024, 0.8357, 0.0138], ["N", 0.9992, 0.3327, 0.014], ["Ga", 0.1656, 0.6658, 0.0554], ["Ga", 0.3341, 0.0018, 0.055], ["Ga", 0.1673, 0.1669, 0.0546], ["Ga", 0.3329, 0.4991, 0.0553], ["Ga", 0.4989, 0.834, 0.0563], ["Ga", 0.4996, 0.3329, 0.0548], ["Ga", 0.6671, 0.6648, 0.0557], ["Ga", 0.8363, 0.0026, 0.0553], ["Ga", 0.6667, 0.1664, 0.0548], ["Ga", 0.8334, 0.4997, 0.0548], ["Ga", 0.0002, 0.8339, 0.055], ["Ga", 0.0001, 0.3337, 0.055], ["N", 0.0, 0.5, 0.0688], ["N", 0.1667, 0.8333, 0.0688], ["N", 0.0, 0.0, 0.0688], ["N", 0.1667, 0.3333, 0.0688], ["N", 0.3333, 0.6667, 0.0688], ["N", 0.3333, 0.1667, 0.0688], ["N", 0.5, 0.5, 0.0688], ["N", 0.6667, 0.8333, 0.0688], ["N", 0.5, 0.0, 0.0688], ["N", 0.6667, 0.3333, 0.0688], ["N", 0.8333, 0.6667, 0.0688], ["N", 0.8333, 0.1667, 0.0688], ["Ga", 0.0, 0.5, 0.1104], ["Ga", 0.1667, 0.8333, 0.1104], ["Ga", 0.0, 0.0, 0.1104], ["Ga", 0.1667, 0.3333, 0.1104], ["Ga", 0.3333, 0.6667, 0.1104], ["Ga", 0.3333, 0.1667, 0.1104], ["Ga", 0.5, 0.5, 0.1104], ["Ga", 0.6667, 0.8333, 0.1104], ["Ga", 0.5, 0.0, 0.1104], ["Ga", 0.6667, 0.3333, 0.1104], ["Ga", 0.8333, 0.6667, 0.1104], ["Ga", 0.8333, 0.1667, 0.1104], ["N", 0.1667, 0.6667, 0.1241], ["N", 0.3333, 1.0, 0.1241], ["N", 0.1667, 0.1667, 0.1241], ["N", 0.3333, 0.5, 0.1241], ["N", 0.5, 0.8333, 0.1241], ["N", 0.5, 0.3333, 0.1241], ["N", 0.6667, 0.6667, 0.1241], ["N", 0.8333, 1.0, 0.1241], ["N", 0.6667, 0.1667, 0.1241], ["N", 0.8333, 0.5, 0.1241], ["N", 0.0, 0.8333, 0.1241], ["N", 1.0, 0.3333, 0.1241], ["Ga", 0.1667, 0.6667, 0.1657], ["Ga", 0.3333, 1.0, 0.1657], ["Ga", 0.1667, 0.1667, 0.1657], ["Ga", 0.3333, 0.5, 0.1657], ["Ga", 0.5, 0.8333, 0.1657], ["Ga", 0.5, 0.3333, 0.1657], ["Ga", 0.6667, 0.6667, 0.1657], ["Ga", 0.8333, 1.0, 0.1657], ["Ga", 0.6667, 0.1667, 0.1657], ["Ga", 0.8333, 0.5, 0.1657], ["Ga", 0.0, 0.8333, 0.1657], ["Ga", 1.0, 0.3333, 0.1657], ["N", 0.0, 0.5, 0.1793], ["N", 0.1667, 0.8333, 0.1793], ["N", 0.0, 0.0, 0.1793], ["N", 0.1667, 0.3333, 0.1793], ["N", 0.3333, 0.6667, 0.1793], ["N", 0.3333, 0.1667, 0.1793], ["N", 0.5, 0.5, 0.1793], ["N", 0.6667, 0.8333, 0.1793], ["N", 0.5, 0.0, 0.1793], ["N", 0.6667, 0.3333, 0.1793], ["N", 0.8333, 0.6667, 0.1793], ["N", 0.8333, 0.1667, 0.1793], ["Ga", 0.0, 0.5, 0.2209], ["Ga", 0.1667, 0.8333, 0.2209], ["Ga", 0.0, 0.0, 0.2209], ["Ga", 0.1667, 0.3333, 0.2209], ["Ga", 0.3333, 0.6667, 0.2209], ["Ga", 0.3333, 0.1667, 0.2209], ["Ga", 0.5, 0.5, 0.2209], ["Ga", 0.6667, 0.8333, 0.2209], ["Ga", 0.5, 0.0, 0.2209], ["Ga", 0.6667, 0.3333, 0.2209], ["Ga", 0.8333, 0.6667, 0.2209], ["Ga", 0.8333, 0.1667, 0.2209], ["N", 0.1667, 0.6667, 0.2345], ["N", 0.3333, 1.0, 0.2345], ["N", 0.1667, 0.1667, 0.2345], ["N", 0.3333, 0.5, 0.2345], ["N", 0.5, 0.8333, 0.2345], ["N", 0.5, 0.3333, 0.2345], ["N", 0.6667, 0.6667, 0.2345], ["N", 0.8333, 1.0, 0.2345], ["N", 0.6667, 0.1667, 0.2345], ["N", 0.8333, 0.5, 0.2345], ["N", 0.0, 0.8333, 0.2345], ["N", 1.0, 0.3333, 0.2345], ["H", 0.3333, 1.0, 0.2562], ["H", 0.1667, 0.1667, 0.2562], ["H", 0.3333, 0.5, 0.2562], ["H", 0.5, 0.8333, 0.2562], ["H", 0.6667, 0.6667, 0.2562], ["H", 0.6667, 0.1667, 0.2562], ["H", 0.8333, 0.5, 0.2562], ["H", 0.0, 0.8333, 0.2562], ["H", 1.0, 0.3333, 0.2562], ["Zr", 0.2007, 0.849, 0.7152], ["O", 0.3659, 0.8801, 0.7396], ["O", 0.8706, 0.9978, 0.7654], ["O", 0.996, 0.0004, 0.6374], ["O", 0.8774, 0.2619, 0.8451], ["O", 0.3854, 0.0256, 0.7939], ["Zn", 0.0089, 0.9363, 0.7617], ["Zn", 0.4261, 0.6156, 0.7149], ["O", 0.668, 0.3436, 0.6369], ["Zn", 0.878, 0.8644, 0.7048], ["O", 0.9369, 0.3505, 0.7407], ["O", 0.029, 0.0041, 0.9588], ["O", 0.0701, 0.654, 0.7374], ["O", 0.476, 0.8857, 0.842], ["Zr", 0.7167, 0.3527, 0.8882], ["Zr", 0.4878, 0.4743, 0.8263], ["O", 0.5938, 0.7508, 0.7321], ["O", 0.5023, 0.3396, 0.6838], ["O", 0.3336, 0.3663, 0.9157], ["O", 0.9313, 0.823, 0.856], ["Zn", 0.7457, 0.2923, 0.7217], ["O", 0.272, 0.565, 0.7471], ["Zr", 0.7558, 0.31, 0.8218], ["Zn", 0.6584, 0.5078, 0.6579], ["Zr", 0.5136, 0.3672, 0.9364], ["O", 0.4269, 0.9096, 0.9032], ["Zn", 0.2114, 0.1504, 0.8259], ["O", 0.0219, 0.3531, 0.6812], ["O", 0.1664, 0.4788, 0.859], ["O", 0.8371, 0.1632, 0.6373], ["O", 0.8523, 0.0114, 0.6896], ["O", 0.1708, 0.8411, 0.6352], ["O", 0.3669, 0.5575, 0.8161], ["Zr", 0.1574, 0.1728, 0.9336], ["O", 0.1804, 0.6947, 0.6839], ["O", 0.9227, 0.4388, 0.9046], ["Zn", 0.3535, 0.8381, 0.6591], ["O", 0.044, 0.1451, 0.8405], ["O", 0.2511, 0.6112, 0.9142], ["Zn", 0.5198, 0.3578, 0.7251], ["Zn", 0.853, 0.5185, 0.943], ["O", 0.8625, 0.6819, 0.9608], ["Zn", 0.6522, 0.9252, 0.7108], ["O", 0.2712, 0.0374, 0.8503], ["O", 0.526, 0.8526, 0.6787], ["O", 0.506, 0.2492, 0.9021], ["Zn", 0.724, 0.8071, 0.8575], ["O", 0.102, 0.7609, 0.9096], ["Zn", 0.4424, 0.2257, 0.7831], ["O", 0.6318, 0.6137, 0.8512], ["Zr", 0.504, 0.1717, 0.6644], ["Zn", 0.8388, 0.3429, 0.6578], ["O", 0.8274, 0.1695, 0.9601], ["Zn", 0.4988, 0.677, 0.6553], ["O", 0.7059, 0.1737, 0.9056], ["Zn", 0.8236, 0.819, 0.6507], ["O", 0.1729, 0.1722, 0.6825], ["Zn", 0.6648, 0.9954, 0.6528], ["O", 0.7355, 0.6788, 0.6828], ["Zn", 0.1888, 0.5048, 0.6567], ["O", 0.1658, 0.3262, 0.6363], ["Zr", 0.3179, 0.8068, 0.9377], ["O", 0.7447, 0.9656, 0.8766], ["Zn", 0.94, 0.9604, 0.8209], ["Zr", 0.1036, 0.5804, 0.8873], ["O", 0.5069, 0.0191, 0.6357], ["O", 0.3549, 0.6812, 0.9634], ["O", 0.8883, 0.4626, 0.7935], ["O", 0.1643, 0.9911, 0.7361], ["Zn", 0.8162, 0.6382, 0.8347], ["O", 0.3338, 0.2012, 0.9587], ["Zn", 0.3626, 0.7417, 0.7668], ["Zn", 0.0287, 0.8312, 0.9443], ["O", 0.4883, 0.9777, 0.9603], ["O", 0.3368, 0.0005, 0.6844], ["O", 0.7982, 0.4703, 0.8523], ["Zn", 0.2319, 0.1707, 0.7204], ["Zr", 0.5317, 0.0393, 0.761], ["O", 0.0061, 0.5078, 0.6357], ["Zn", 0.2974, 0.6799, 0.8318], ["O", 0.7428, 0.8718, 0.8165], ["O", 0.5055, 0.5104, 0.636], ["Zr", 0.1148, 0.8762, 0.874], ["O", 0.4945, 0.5112, 0.9608], ["Zn", 0.878, 0.1615, 0.7535], ["O", 0.1666, 0.0483, 0.902], ["Zn", 0.3456, 0.3538, 0.6611], ["Zr", 0.5895, 0.0111, 0.8791], ["Zn", 0.0373, 0.5009, 0.7073], ["O", 0.7057, 0.4877, 0.9157], ["O", 0.0356, 0.8387, 0.6864], ["O", 0.5994, 0.1772, 0.8539], ["Zr", 0.3185, 0.4434, 0.7732], ["O", 0.0935, 0.9637, 0.7998], ["Zr", 0.0552, 0.5167, 0.7693], ["Zn", 0.2407, 0.3831, 0.8814], ["O", 0.7143, 0.4467, 0.7378], ["Zn", 0.3456, 0.1867, 0.8803], ["O", 0.5512, 0.8606, 0.7781], ["O", 0.191, 0.8426, 0.9628], ["O", 0.1604, 0.7331, 0.8557], ["Zn", 0.1906, 0.8654, 0.7967], ["O", 0.1555, 0.3335, 0.9604], ["O", 0.3519, 0.5233, 0.6809], ["O", 0.2062, 0.701, 0.7945], ["Zn", 0.1751, 0.0106, 0.6574], ["O", 0.4997, 0.1922, 0.7464], ["O", 0.3317, 0.6743, 0.6351], ["Zn", 0.3205, 0.5097, 0.9432], ["O", 0.6437, 0.316, 0.961], ["O", 0.6704, 0.8326, 0.634], ["O", 0.0477, 0.2399, 0.9062], ["Zn", 0.9237, 0.1482, 0.8735], ["Zn", 0.0652, 0.3303, 0.8282], ["O", 0.5325, 0.5637, 0.7785], ["O", 0.599, 0.3716, 0.8073], ["O", 0.1144, 0.3856, 0.789], ["Zn", 0.8131, 0.6109, 0.7144], ["Zn", 0.4288, 0.0333, 0.8332], ["O", 0.6823, 0.2121, 0.6841], ["Zr", 0.0097, 0.6759, 0.6589], ["O", 0.6939, 0.0896, 0.7342], ["O", 0.3438, 0.1726, 0.6369], ["O", 0.6781, 0.1397, 0.7952], ["Zn", 0.7383, 0.5098, 0.7769], ["O", 0.3207, 0.288, 0.7977], ["O", 0.8521, 0.7715, 0.7409], ["O", 0.3451, 0.3469, 0.7381], ["O", 0.851, 0.6679, 0.6333], ["Zn", 0.632, 0.9582, 0.814], ["Zr", 0.0034, 0.1742, 0.6652], ["O", 0.351, 0.3317, 0.8551], ["O", 0.9896, 0.485, 0.9604], ["Zn", 0.6516, 0.142, 0.9455], ["Zn", 0.976, 0.3236, 0.9382], ["O", 0.883, 0.5172, 0.6869], ["Zr", 0.6981, 0.7753, 0.7714], ["O", 0.8029, 0.6853, 0.7954]]}, "structure_after_r2scan": {"lattice_angstrom": [[9.567, 5.524, 0.0], [-9.567, 5.524, 0.0], [0.0, 0.0, 47.033]], "sites_fractional": [["Ga", 0.001, 0.5, 0.5961], ["Ga", 0.168, 0.835, 0.5959], ["Ga", 0.9998, 0.0003, 0.5972], ["Ga", 0.1674, 0.3321, 0.5972], ["Ga", 0.3322, 0.6676, 0.5963], ["Ga", 0.3346, 0.1677, 0.5975], ["Ga", 0.5002, 0.5005, 0.5971], ["Ga", 0.666, 0.832, 0.5948], ["Ga", 0.5, 0.0022, 0.5962], ["Ga", 0.6666, 0.3348, 0.5974], ["Ga", 0.8349, 0.6656, 0.594], ["Ga", 0.8337, 0.166, 0.5971], ["N", 0.166, 0.6674, 0.5825], ["N", 0.334, 0.0018, 0.5828], ["N", 0.1672, 0.1657, 0.5835], ["N", 0.3329, 0.4999, 0.5833], ["N", 0.4996, 0.8349, 0.5828], ["N", 0.5002, 0.3338, 0.5833], ["N", 0.6668, 0.6653, 0.5823], ["N", 0.8343, 0.0009, 0.5829], ["N", 0.6687, 0.1687, 0.5834], ["N", 0.8335, 0.4975, 0.5824], ["N", 0.0013, 0.8358, 0.5825], ["N", 0.0004, 0.3323, 0.5834], ["Ga", 0.1666, 0.6668, 0.5413], ["Ga", 0.3335, 0.0006, 0.5415], ["Ga", 0.1669, 0.1665, 0.5419], ["Ga", 0.3332, 0.4998, 0.5418], ["Ga", 0.4996, 0.8336, 0.5413], ["Ga", 0.5, 0.3334, 0.5418], ["Ga", 0.6661, 0.666, 0.5411], ["Ga", 0.834, 0.0006, 0.5415], ["Ga", 0.6673, 0.1673, 0.5418], ["Ga", 0.8331, 0.499, 0.5412], ["Ga", 0.0006, 0.8344, 0.5412], ["Ga", 0.0002, 0.3331, 0.5418], ["N", 0.0, 0.5, 0.5277], ["N", 0.1667, 0.8333, 0.5277], ["N", 0.0, 0.0, 0.5277], ["N", 0.1667, 0.3333, 0.5277], ["N", 0.3333, 0.6667, 0.5277], ["N", 0.3333, 0.1667, 0.5277], ["N", 0.5, 0.5, 0.5277], ["N", 0.6667, 0.8333, 0.5277], ["N", 0.5, 0.0, 0.5277], ["N", 0.6667, 0.3333, 0.5277], ["N", 0.8333, 0.6667, 0.5277], ["N", 0.8333, 0.1667, 0.5277], ["Ga", 0.0, 0.5, 0.4861], ["Ga", 0.1667, 0.8333, 0.4861], ["Ga", 0.0, 0.0, 0.4861], ["Ga", 0.1667, 0.3333, 0.4861], ["Ga", 0.3333, 0.6667, 0.4861], ["Ga", 0.3333, 0.1667, 0.4861], ["Ga", 0.5, 0.5, 0.4861], ["Ga", 0.6667, 0.8333, 0.4861], ["Ga", 0.5, 0.0, 0.4861], ["Ga", 0.6667, 0.3333, 0.4861], ["Ga", 0.8333, 0.6667, 0.4861], ["Ga", 0.8333, 0.1667, 0.4861], ["N", 0.1667, 0.6667, 0.4725], ["N", 0.3333, 1.0, 0.4725], ["N", 0.1667, 0.1667, 0.4725], ["N", 0.3333, 0.5, 0.4725], ["N", 0.5, 0.8333, 0.4725], ["N", 0.5, 0.3333, 0.4725], ["N", 0.6667, 0.6667, 0.4725], ["N", 0.8333, 1.0, 0.4725], ["N", 0.6667, 0.1667, 0.4725], ["N", 0.8333, 0.5, 0.4725], ["N", 0.0, 0.8333, 0.4725], ["N", 1.0, 0.3333, 0.4725], ["Ga", 0.1667, 0.6667, 0.4309], ["Ga", 0.3333, 1.0, 0.4309], ["Ga", 0.1667, 0.1667, 0.4309], ["Ga", 0.3333, 0.5, 0.4309], ["Ga", 0.5, 0.8333, 0.4309], ["Ga", 0.5, 0.3333, 0.4309], ["Ga", 0.6667, 0.6667, 0.4309], ["Ga", 0.8333, 1.0, 0.4309], ["Ga", 0.6667, 0.1667, 0.4309], ["Ga", 0.8333, 0.5, 0.4309], ["Ga", 0.0, 0.8333, 0.4309], ["Ga", 1.0, 0.3333, 0.4309], ["N", 0.0, 0.5, 0.4173], ["N", 0.1667, 0.8333, 0.4173], ["N", 0.0, 0.0, 0.4173], ["N", 0.1667, 0.3333, 0.4173], ["N", 0.3333, 0.6667, 0.4173], ["N", 0.3333, 0.1667, 0.4173], ["N", 0.5, 0.5, 0.4173], ["N", 0.6667, 0.8333, 0.4173], ["N", 0.5, 0.0, 0.4173], ["N", 0.6667, 0.3333, 0.4173], ["N", 0.8333, 0.6667, 0.4173], ["N", 0.8333, 0.1667, 0.4173], ["Ga", 0.0, 0.5, 0.3757], ["Ga", 0.1667, 0.8333, 0.3757], ["Ga", 0.0, 0.0, 0.3757], ["Ga", 0.1667, 0.3333, 0.3757], ["Ga", 0.3333, 0.6667, 0.3757], ["Ga", 0.3333, 0.1667, 0.3757], ["Ga", 0.5, 0.5, 0.3757], ["Ga", 0.6667, 0.8333, 0.3757], ["Ga", 0.5, 0.0, 0.3757], ["Ga", 0.6667, 0.3333, 0.3757], ["Ga", 0.8333, 0.6667, 0.3757], ["Ga", 0.8333, 0.1667, 0.3757], ["N", 0.1667, 0.6667, 0.3621], ["N", 0.3333, 1.0, 0.3621], ["N", 0.1667, 0.1667, 0.3621], ["N", 0.3333, 0.5, 0.3621], ["N", 0.5, 0.8333, 0.3621], ["N", 0.5, 0.3333, 0.3621], ["N", 0.6667, 0.6667, 0.3621], ["N", 0.8333, 1.0, 0.3621], ["N", 0.6667, 0.1667, 0.3621], ["N", 0.8333, 0.5, 0.3621], ["N", 0.0, 0.8333, 0.3621], ["N", 1.0, 0.3333, 0.3621], ["H", 0.3333, 1.0, 0.3404], ["H", 0.1667, 0.1667, 0.3404], ["H", 0.3333, 0.5, 0.3404], ["H", 0.5, 0.8333, 0.3404], ["H", 0.6667, 0.6667, 0.3404], ["H", 0.6667, 0.1667, 0.3404], ["H", 0.8333, 0.5, 0.3404], ["H", 0.0, 0.8333, 0.3404], ["H", 1.0, 0.3333, 0.3404], ["Ga", 0.9985, 0.4976, 0.999], ["Ga", 0.1696, 0.8341, 0.0017], ["Ga", 0.0035, 0.9991, 0.9986], ["Ga", 0.1628, 0.3319, 0.9997], ["Ga", 0.3331, 0.6651, 0.0021], ["Ga", 0.3328, 0.1692, 0.998], ["Ga", 0.498, 0.5007, 0.9996], ["Ga", 0.6665, 0.8337, 0.0066], ["Ga", 0.4968, 0.9976, 0.9995], ["Ga", 0.6633, 0.3298, 0.0002], ["Ga", 0.8374, 0.6678, 0.9991], ["Ga", 0.834, 0.1691, 0.9987], ["N", 0.1653, 0.6646, 0.0142], ["N", 0.3352, 0.0048, 0.0135], ["N", 0.166, 0.1664, 0.0131], ["N", 0.3313, 0.4973, 0.014], ["N", 0.5003, 0.834, 0.0149], ["N", 0.4984, 0.3342, 0.0134], ["N", 0.6682, 0.6666, 0.0132], ["N", 0.8364, 0.0008, 0.0125], ["N", 0.6647, 0.1633, 0.0134], ["N", 0.831, 0.4983, 0.0133], ["N", 0.0016, 0.8345, 0.0138], ["N", 0.9986, 0.3323, 0.0139], ["Ga", 0.1655, 0.6657, 0.0553], ["Ga", 0.334, 0.0018, 0.0549], ["Ga", 0.1672, 0.1669, 0.0545], ["Ga", 0.3326, 0.4987, 0.0552], ["Ga", 0.4988, 0.834, 0.0563], ["Ga", 0.4994, 0.3328, 0.0547], ["Ga", 0.667, 0.6647, 0.0555], ["Ga", 0.8361, 0.0025, 0.0552], ["Ga", 0.6665, 0.1663, 0.0547], ["Ga", 0.8332, 0.4995, 0.0546], ["Ga", 0.0001, 0.8337, 0.055], ["Ga", 0.0002, 0.3337, 0.0549], ["N", 0.0, 0.5, 0.0688], ["N", 0.1667, 0.8333, 0.0688], ["N", 0.0, 0.0, 0.0688], ["N", 0.1667, 0.3333, 0.0688], ["N", 0.3333, 0.6667, 0.0688], ["N", 0.3333, 0.1667, 0.0688], ["N", 0.5, 0.5, 0.0688], ["N", 0.6667, 0.8333, 0.0688], ["N", 0.5, 0.0, 0.0688], ["N", 0.6667, 0.3333, 0.0688], ["N", 0.8333, 0.6667, 0.0688], ["N", 0.8333, 0.1667, 0.0688], ["Ga", 0.0, 0.5, 0.1104], ["Ga", 0.1667, 0.8333, 0.1104], ["Ga", 0.0, 0.0, 0.1104], ["Ga", 0.1667, 0.3333, 0.1104], ["Ga", 0.3333, 0.6667, 0.1104], ["Ga", 0.3333, 0.1667, 0.1104], ["Ga", 0.5, 0.5, 0.1104], ["Ga", 0.6667, 0.8333, 0.1104], ["Ga", 0.5, 0.0, 0.1104], ["Ga", 0.6667, 0.3333, 0.1104], ["Ga", 0.8333, 0.6667, 0.1104], ["Ga", 0.8333, 0.1667, 0.1104], ["N", 0.1667, 0.6667, 0.1241], ["N", 0.3333, 1.0, 0.1241], ["N", 0.1667, 0.1667, 0.1241], ["N", 0.3333, 0.5, 0.1241], ["N", 0.5, 0.8333, 0.1241], ["N", 0.5, 0.3333, 0.1241], ["N", 0.6667, 0.6667, 0.1241], ["N", 0.8333, 1.0, 0.1241], ["N", 0.6667, 0.1667, 0.1241], ["N", 0.8333, 0.5, 0.1241], ["N", 0.0, 0.8333, 0.1241], ["N", 1.0, 0.3333, 0.1241], ["Ga", 0.1667, 0.6667, 0.1657], ["Ga", 0.3333, 1.0, 0.1657], ["Ga", 0.1667, 0.1667, 0.1657], ["Ga", 0.3333, 0.5, 0.1657], ["Ga", 0.5, 0.8333, 0.1657], ["Ga", 0.5, 0.3333, 0.1657], ["Ga", 0.6667, 0.6667, 0.1657], ["Ga", 0.8333, 1.0, 0.1657], ["Ga", 0.6667, 0.1667, 0.1657], ["Ga", 0.8333, 0.5, 0.1657], ["Ga", 0.0, 0.8333, 0.1657], ["Ga", 1.0, 0.3333, 0.1657], ["N", 0.0, 0.5, 0.1793], ["N", 0.1667, 0.8333, 0.1793], ["N", 0.0, 0.0, 0.1793], ["N", 0.1667, 0.3333, 0.1793], ["N", 0.3333, 0.6667, 0.1793], ["N", 0.3333, 0.1667, 0.1793], ["N", 0.5, 0.5, 0.1793], ["N", 0.6667, 0.8333, 0.1793], ["N", 0.5, 0.0, 0.1793], ["N", 0.6667, 0.3333, 0.1793], ["N", 0.8333, 0.6667, 0.1793], ["N", 0.8333, 0.1667, 0.1793], ["Ga", 0.0, 0.5, 0.2209], ["Ga", 0.1667, 0.8333, 0.2209], ["Ga", 0.0, 0.0, 0.2209], ["Ga", 0.1667, 0.3333, 0.2209], ["Ga", 0.3333, 0.6667, 0.2209], ["Ga", 0.3333, 0.1667, 0.2209], ["Ga", 0.5, 0.5, 0.2209], ["Ga", 0.6667, 0.8333, 0.2209], ["Ga", 0.5, 0.0, 0.2209], ["Ga", 0.6667, 0.3333, 0.2209], ["Ga", 0.8333, 0.6667, 0.2209], ["Ga", 0.8333, 0.1667, 0.2209], ["N", 0.1667, 0.6667, 0.2345], ["N", 0.3333, 1.0, 0.2345], ["N", 0.1667, 0.1667, 0.2345], ["N", 0.3333, 0.5, 0.2345], ["N", 0.5, 0.8333, 0.2345], ["N", 0.5, 0.3333, 0.2345], ["N", 0.6667, 0.6667, 0.2345], ["N", 0.8333, 1.0, 0.2345], ["N", 0.6667, 0.1667, 0.2345], ["N", 0.8333, 0.5, 0.2345], ["N", 0.0, 0.8333, 0.2345], ["N", 1.0, 0.3333, 0.2345], ["H", 0.3333, 1.0, 0.2562], ["H", 0.1667, 0.1667, 0.2562], ["H", 0.3333, 0.5, 0.2562], ["H", 0.5, 0.8333, 0.2562], ["H", 0.6667, 0.6667, 0.2562], ["H", 0.6667, 0.1667, 0.2562], ["H", 0.8333, 0.5, 0.2562], ["H", 0.0, 0.8333, 0.2562], ["H", 1.0, 0.3333, 0.2562], ["Zr", 0.197, 0.838, 0.7154], ["O", 0.3596, 0.8653, 0.7397], ["O", 0.8968, 0.016, 0.7679], ["O", 0.9915, 0.9961, 0.6373], ["O", 0.8713, 0.2574, 0.8458], ["O", 0.3729, 0.0045, 0.794], ["Zn", 0.0015, 0.9126, 0.7622], ["Zn", 0.4083, 0.5955, 0.716], ["O", 0.665, 0.3384, 0.637], ["Zn", 0.8791, 0.8594, 0.7046], ["O", 0.9243, 0.3438, 0.7399], ["O", 0.0261, 0.0011, 0.9591], ["O", 0.063, 0.6452, 0.7378], ["O", 0.4602, 0.8645, 0.8428], ["Zr", 0.7095, 0.3385, 0.8883], ["Zr", 0.4769, 0.4568, 0.8262], ["O", 0.5801, 0.7305, 0.7324], ["O", 0.4955, 0.3316, 0.6839], ["O", 0.3307, 0.3598, 0.9157], ["O", 0.9151, 0.7924, 0.8595], ["Zn", 0.7299, 0.2773, 0.7226], ["O", 0.2579, 0.5468, 0.7473], ["Zr", 0.7419, 0.2909, 0.8219], ["Zn", 0.6542, 0.5009, 0.6579], ["Zr", 0.5097, 0.3607, 0.9361], ["O", 0.4205, 0.8966, 0.9035], ["Zn", 0.1929, 0.1238, 0.8255], ["O", 0.012, 0.3458, 0.6813], ["O", 0.1651, 0.4763, 0.8595], ["O", 0.8325, 0.1577, 0.6374], ["O", 0.8477, 0.0038, 0.6899], ["O", 0.1668, 0.8361, 0.6354], ["O", 0.3492, 0.5339, 0.815], ["Zr", 0.1536, 0.167, 0.9334], ["O", 0.1731, 0.6853, 0.6839], ["O", 0.917, 0.4269, 0.9046], ["Zn", 0.349, 0.8326, 0.6592], ["O", 0.0338, 0.141, 0.8382], ["O", 0.2454, 0.6022, 0.9152], ["Zn", 0.5044, 0.3398, 0.7254], ["Zn", 0.8492, 0.5146, 0.9426], ["O", 0.8589, 0.6785, 0.9606], ["Zn", 0.6439, 0.9067, 0.7112], ["O", 0.2612, 0.0236, 0.8505], ["O", 0.5217, 0.8454, 0.6787], ["O", 0.4988, 0.2398, 0.9021], ["Zn", 0.7387, 0.804, 0.8552], ["O", 0.098, 0.7521, 0.9104], ["Zn", 0.4234, 0.2016, 0.783], ["O", 0.6185, 0.6056, 0.8491], ["Zr", 0.4979, 0.1641, 0.6646], ["Zn", 0.8329, 0.3369, 0.6585], ["O", 0.826, 0.1667, 0.9602], ["Zn", 0.494, 0.6705, 0.6562], ["O", 0.6974, 0.1585, 0.9055], ["Zn", 0.819, 0.8154, 0.6506], ["O", 0.1652, 0.1634, 0.6825], ["Zn", 0.6601, 0.9897, 0.6531], ["O", 0.7296, 0.6747, 0.6824], ["Zn", 0.1823, 0.5003, 0.6569], ["O", 0.1603, 0.3208, 0.6365], ["Zr", 0.3146, 0.8006, 0.9382], ["O", 0.7415, 0.9569, 0.8746], ["Zn", 0.9248, 0.0063, 0.8091], ["Zr", 0.0985, 0.5738, 0.8883], ["O", 0.504, 0.0148, 0.6357], ["O", 0.3549, 0.6768, 0.9637], ["O", 0.8716, 0.4427, 0.7931], ["O", 0.1579, 0.9772, 0.7363], ["Zn", 0.8064, 0.6246, 0.8344], ["O", 0.3306, 0.1961, 0.9587], ["Zn", 0.3476, 0.7234, 0.7671], ["Zn", 0.0259, 0.8279, 0.9441], ["O", 0.4859, 0.9727, 0.9605], ["O", 0.3331, 0.9911, 0.6845], ["O", 0.7763, 0.4506, 0.852], ["Zn", 0.2158, 0.1549, 0.7205], ["Zr", 0.5258, 0.0218, 0.7616], ["O", 0.0031, 0.5043, 0.6357], ["Zn", 0.2877, 0.6625, 0.8325], ["O", 0.7355, 0.8579, 0.8141], ["O", 0.5022, 0.5058, 0.6363], ["Zr", 0.1032, 0.863, 0.8744], ["O", 0.4926, 0.5058, 0.9607], ["Zn", 0.8796, 0.1586, 0.7517], ["O", 0.1601, 0.0392, 0.9025], ["Zn", 0.3398, 0.3469, 0.6612], ["Zr", 0.583, 0.9951, 0.879], ["Zn", 0.0252, 0.4922, 0.7075], ["O", 0.7014, 0.4771, 0.9155], ["O", 0.032, 0.833, 0.6865], ["O", 0.5887, 0.1568, 0.8542], ["Zr", 0.2982, 0.4211, 0.774], ["O", 0.0753, 0.9423, 0.8009], ["Zr", 0.0424, 0.5055, 0.7696], ["Zn", 0.234, 0.3728, 0.8814], ["O", 0.7004, 0.436, 0.7372], ["Zn", 0.3378, 0.1743, 0.88], ["O", 0.5375, 0.8387, 0.7781], ["O", 0.1875, 0.8383, 0.963], ["O", 0.1485, 0.7208, 0.8563], ["Zn", 0.176, 0.8475, 0.7984], ["O", 0.151, 0.3287, 0.9602], ["O", 0.3432, 0.5139, 0.6807], ["O", 0.1927, 0.6833, 0.7953], ["Zn", 0.1697, 0.0045, 0.6576], ["O", 0.4981, 0.1784, 0.747], ["O", 0.3284, 0.67, 0.6353], ["Zn", 0.319, 0.5049, 0.9429], ["O", 0.6384, 0.3092, 0.9611], ["O", 0.6658, 0.8282, 0.634], ["O", 0.0451, 0.2329, 0.9054], ["Zn", 0.9187, 0.1399, 0.8729], ["Zn", 0.0619, 0.3316, 0.829], ["O", 0.5179, 0.5421, 0.7784], ["O", 0.5815, 0.3477, 0.8074], ["O", 0.096, 0.3686, 0.7885], ["Zn", 0.7951, 0.5996, 0.7141], ["Zn", 0.4165, 0.0154, 0.8334], ["O", 0.6747, 0.2028, 0.6845], ["Zr", 0.0042, 0.6703, 0.6588], ["O", 0.6882, 0.0723, 0.735], ["O", 0.3398, 0.1677, 0.637], ["O", 0.6646, 0.1165, 0.7966], ["Zn", 0.7189, 0.4824, 0.7771], ["O", 0.3033, 0.2659, 0.7975], ["O", 0.8392, 0.7651, 0.7412], ["O", 0.331, 0.3302, 0.7383], ["O", 0.8477, 0.6647, 0.6333], ["Zn", 0.6096, 0.9284, 0.8146], ["Zr", 0.9972, 0.1688, 0.6653], ["O", 0.3409, 0.3191, 0.8554], ["O", 0.9856, 0.4823, 0.9604], ["Zn", 0.649, 0.1368, 0.9456], ["Zn", 0.9734, 0.3211, 0.9379], ["O", 0.875, 0.5135, 0.6866], ["Zr", 0.6781, 0.744, 0.7718], ["O", 0.7855, 0.6601, 0.7947]]}, "definitions": "The barrier for holes is the channel's valence edge less the insulator's, and that for electrons is the insulator's conduction edge less the channel's. By our own rule, the glass's valence edge passes over one filled level for every 20 anions, which in oxides usually puts it 0.2 to 0.7 eV under the highest, and with nitrogen can put it further. Its conduction edge passes over up to as many empty levels that are spread over fewer than ten atoms.", "run_times": ["r²SCAN and HSE06 on the channel's crystal (4 atoms): 11 s on 16 vCPUs (Intel Xeon).", "melt, quench and vibrations of the glass with PET-MAD, 6 runs (122 atoms): 2,888 to 3,012 s each on 4 vCPUs (AMD EPYC).", "r²SCAN relaxation of the glass in the DFT code, 6 runs (122 atoms): 126 to 508 s each on 16 vCPUs (AMD EPYC).", "levels of the glass in the DFT code, once with HSE06 and twice with dielectric-dependent PBE0, 6 runs (122 atoms): 383 to 909 s each on 16 vCPUs (AMD EPYC, Intel Xeon).", "melt and quench of the insulator on the channel with PET-MAD, 10 runs (306 atoms): 651 to 2,883 s each on 16 vCPUs (AMD EPYC, Intel Xeon).", "r²SCAN relaxation of the stack in the DFT code, 10 runs (396 atoms): 434 to 730 s each on 16 vCPUs (AMD EPYC, Intel Xeon)."]}